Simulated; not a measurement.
{"material": "amorphous B₄₁Si₃₂P₂₇ oxide", "family": "silicate glasses and oxynitrides", "design": {"base": "B", "second": "Si", "second_percent": 32, "third": "P", "third_percent": 27, "fourth": null, "fourth_percent": 0, "nitrogen": 0}, "nominal_atomic_percent": {"B": 13.99, "O": 65.87, "P": 9.22, "Si": 10.92}, "method": "The learned potential PET-MAD-S 1.6 cooled 6 melts of about 101 atoms (starting temperature 3700 to 4500 K) at 100 to 120 K/ps, with its pressure corrected to DFT's, to 45% of their starting temperature, and then to 300 K in a few ps. r²SCAN+rVV10 then relaxed each glass's atoms and volume at 0 K. Springs kept the hot anions from pairing. So fast a quench leaves more disorder than a real glass has, and the composition may really crystallise or unmix. VASP then calculated the cells in r²SCAN+rVV10 at one k-point, without spin. A cell counts as relaxed if no force is over 0.15 eV/Å. A learned potential proposes how the ions follow a strain or a field, and directions in which it slides are pinned. That can leave one cell's modulus a fifth too high. The moduli are Voigt's averages, an upper bound. Neighbours are counted within 1.32 times the cation's usual distance to its three nearest anions, and their means are over the cations. The mean bond length averages each kind of bond's median. The formation energy is from the elements' crystals and molecules, whose runs had their own cutoff and k-meshes, with no correction. The electrons' responses are plain r²SCAN's. The spectrum is of independent electrons on a finer mesh, with the empty bands raised by HSE06's shift. Tauc's line is fitted where α is 30,000 to 200,000 per cm, and no gap is given where it ends well below the cells' lowest transitions. The index is at 633 nm, from ε∞ in a finite field, with that spectrum's dispersion.", "check_against_measurements": {"summary": "Against measurements on dense films and bulk glasses of oxides and oxynitrides, this method's mean error, and its root-mean-square error in a change, were: density 1% low and 5% (45 cases); Young's modulus 18% low and 21% (29 cases); index 1% high and 3% (34 cases); dielectric constant κ 3% low and 37% (76 cases); Tauc gap 13% low and 23% (31 cases, and 1 with no value). Over amorphous materials of all sorts, they were 1% high and 2% for 50 bond lengths, and 1% high and 13% for 53 coordination numbers. No formation energy or thermal conductivity was compared.", "properties": {"density": {"bar": "met", "least_change_taken_as_resolved": "12%"}, "Young's modulus": {"bar": "missed, with an error in a change of 21% (23% among films), against a bar of 11% and 64% for predicting no change", "least_change_taken_as_resolved": "26%"}, "refractive index": {"bar": "missed, with an error in a change of 4.1% among films, against a bar of 3.5% and 19% for predicting no change", "least_change_taken_as_resolved": "7%"}, "dielectric constant κ": {"bar": "missed, with an error in a change of 37% (45% among films), against a bar of 15% and 90% for predicting no change", "least_change_taken_as_resolved": "57%"}, "Tauc gap": {"bar": "missed, with an error in a change of 23%, against a bar of 9% and 39% for predicting no change", "least_change_taken_as_resolved": "26%"}, "mean bond length": {"bar": "missed, with an error in a change of 2.7% among films, against a bar of 2% and 22% for predicting no change", "least_change_taken_as_resolved": "4%"}, "mean coordination number": {"bar": "missed, with an error in a change of 13% (15% among films), against a bar of 10% and 69% for predicting no change", "least_change_taken_as_resolved": "17%"}}}, "density_g_per_cm3": {"mean": 2.21, "standard_error": 0.047, "cells": 6}, "youngs_modulus_gpa": {"mean": 44.522, "standard_error": 3.952, "cells": 6}, "refractive_index": {"mean": 1.483, "standard_error": 0.013, "cells": 4}, "static_dielectric_constant": {"mean": 3.989, "standard_error": 0.129, "cells": 4}, "tauc_gap_ev": {"mean": 7.715, "standard_error": 0.055, "cells": 4}, "mean_coordination": {"mean": 3.665, "standard_error": 0.018, "cells": 6}, "mean_bond_length_angstrom": {"mean": 1.512, "standard_error": 0.001, "cells": 6}, "formation_energy_ev_per_atom": {"mean": -2.574, "standard_error": 0.008, "cells": 6}, "reuss_lower_bound_on_youngs_modulus_gpa": 35.231, "neighbours": {"B": {"O": {"number": 3.167, "median_distance_angstrom": 1.373}}, "O": {"B": {"number": 0.668, "median_distance_angstrom": 1.373}, "P": {"number": 0.563, "median_distance_angstrom": 1.552}, "Si": {"number": 0.666, "median_distance_angstrom": 1.618}}, "P": {"O": {"number": 4.0, "median_distance_angstrom": 1.552}}, "Si": {"O": {"number": 4.015, "median_distance_angstrom": 1.618}}}, "spectrum": {"note": "Near and below the gap it includes the defect states that so fast a quench leaves.", "photon_energy_ev": [6.7, 7.2, 7.7, 8.2, 8.7, 9.2, 9.7, 10.2, 10.7], "epsilon_2": [0.001, 0.008, 0.029, 0.095, 0.22, 0.458, 0.892, 1.362, 1.767]}, "notes_on_the_results": {"remarks": ["HSE06's highest filled and lowest empty levels at Γ, which may be a defect's, lie 6.90, 6.72, 6.72, 6.61 eV apart in the cells. It puts the six levels on each side of the gap 1.13 eV further apart, on average, than r²SCAN does.", "Tauc's line is fitted to the cells' mean r²SCAN spectrum of independent electrons, raised by that much, where α is 30,000 to 200,000 cm⁻¹. α first reaches 10,000 cm⁻¹ at 7.85 eV and 100,000 cm⁻¹ at 9.10 eV.", "The cells' own indices are 1.517, 1.458, 1.479, 1.476, and those cells' mean density is 2.196 g/cm³."]}, "run_times": ["melt and quench on the learned potential PET-MAD-S 1.6 (with VASP's single points, to correct its pressure), 6 runs (97 to 103 atoms): 6,038 to 16,814 s each on 4 vCPUs (AMD EPYC).", "r²SCAN+rVV10 relaxation in VASP, 6 runs (97 to 103 atoms): 544 to 1,540 s each on 16 vCPUs (AMD EPYC, Intel Xeon).", "r²SCAN response to a field in VASP, 4 runs (97 to 103 atoms): 920 to 2,825 s each on 16 vCPUs (AMD EPYC, Intel Xeon).", "r²SCAN+rVV10 force constants in VASP, 4 runs (97 to 103 atoms): 469 to 687 s each on 16 vCPUs (AMD EPYC, Intel Xeon).", "r²SCAN+rVV10 elastic constants in VASP, 6 runs (97 to 103 atoms): 651 to 931 s each on 16 vCPUs (AMD EPYC, Intel Xeon).", "HSE06 levels in VASP, 4 runs (97 to 103 atoms): 109 to 173 s each on 16 vCPUs (AMD EPYC, Intel Xeon).", "r²SCAN optical spectrum in VASP, 4 runs (97 to 103 atoms): 466 to 997 s each on 16 vCPUs (AMD EPYC, Intel Xeon).", "r²SCAN response to a field in VASP (again, by damped steps, as the Born charges had missed their sum rule), 2 runs (102 to 103 atoms): 1,973 to 2,291 s each on 16 vCPUs (AMD EPYC)."]}